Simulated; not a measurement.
{"formula": "Sc3AsS2", "space_group": "P-3m1", "property": "barrier to an atom's migration", "of": {"atom": "S", "mechanism": "interstitial", "path": "the easiest that leads in all three directions"}, "method": {"name": "r²SCAN in a supercell, on paths from nudged elastic bands in the learned potential PET-MAD", "program": "The DFT code, with UPET 0.3.1 and ASE 3.30 for the paths", "known_error": ""}, "notes": ["The barrier is the least energy, above the lowest form of one isolated interstitial, at which the hops that were found join into one network in three directions. The energy to make the interstitial, its binding to other defects, and zero-point motion are left out.", "The supercell has 54 atoms and repeats every 11.2 Å, with the crystal's lattice held. The interstitial is neutral, since the crystal is a metal.", "The potential's own figures and the hops' lengths come from structures that the learned potential PET-MAD relaxed and DFT didn't. The potential was trained on r²SCAN.", "The search follows a limited number of forms and hops, and can miss a lower path.", "Fixed settings of the search for hops, unless a run says otherwise: BFGS relaxes the defect's forms to 0.015 eV/Å or for 150 steps, whichever comes first. Each hop is first relaxed halfway along, in up to 5 of the roomiest ways past the atoms in between. Only hops that may bear on a barrier, and a few more, get a band, by one of those ways. Another way gets one only if its middle lies below that band's top, so a lower way can be missed. A band starts with 5 to 9 images between its ends, and has springs of 1 eV/Å² and the improved tangent. FIRE moves it to 0.3 eV/Å or for 25 steps, and then, with its top image climbing and looser limits for the others, to 0.04 eV/Å or for 80 steps. A band that passes a resting place is split there. A top image that hasn't settled is then moved on its own, by BFGS. A hop is given up if its ends relax to other places, if over 0.12 eV/Å is left on its top image, or if an atom jumps over 2.2 Å between images. In a larger cell BFGS relaxes each form and saddle to 0.01 eV/Å or for 110 steps, with a saddle kept from moving along its unstable mode, or along its band if none is found. It counts as lost there if its fastest atom's distance to one of its 4 nearest neighbours changes by over 0.3 Å. Any band still running 120 minutes into the search is stopped, and so is any relaxation at 180 minutes.", "Fixed settings of the denser bands in PET-MAD: up to 12 hops that still have no saddle, and may decide the easiest path or the barrier that was asked for, get such bands from two starts, and keep the lower. Those have 7 to 35 images between their ends, whatever number the run has set, and springs of 5 eV/Å². FIRE moves them whole for up to 250 steps, and only then do their top images climb, by BFGS. They are given up 220 minutes into the search, and in this potential the search's other two limits on time are 180 minutes longer than usual.", "Fixed settings of DFT's correction of a hop: it takes up to 10 quasi-Newton steps, which start from the potential's force constants and move no atom over 0.2 Å. They end once the next is predicted to change the energy by under 0.02 eV, or 0.06 after the last that is allowed, and that change is added. A saddle whose first forces reach 0.15 eV/Å (rms) is also tested by a step off it, if any step is left."], "caution": "Some of these results are doubtful; see the notes after them.", "values": {"barrier_in_all_three_directions_eV": 0.95, "hops_calculated_in_DFT": [{"between": "form A and form D", "atoms_move_by_Å": [1.85, 1.24], "saddle_above_the_lowest_form_eV": 0.84}, {"between": "form B and form C", "length_Å": 2.55, "direction": "along ⟨101⟩", "saddle_above_the_lowest_form_eV": 0.95}, {"between": "form C and form D", "atoms_move_by_Å": [2.75, 0.93], "saddle_above_the_lowest_form_eV": 1.02}, {"between": "form C and form D", "atoms_move_in_step": false, "atoms_move_by_Å": [3.01, 0.93], "saddle_above_the_lowest_form_eV": 1.03}], "energy_above_the_lowest_form_eV": {"form A": 0.0, "form B": 0.03}, "neighbours_of_the_moving_atom": {"at_the_limiting_saddle": "1 As at 2.14 Å and 3 Sc at 2.40 to 2.47 Å", "nearest_other_atom_there": "S at 2.84 Å", "nearest_As_there_had_they_not_moved": "1.22 Å"}, "by_the_learned_potential_alone": {"barrier_in_all_three_directions_without_size_correction_eV": 0.82, "energies_along_the_limiting_hop_without_size_correction_eV": [0.01, 0.09, 0.24, 0.18, 0.14, 0.21, 0.54, 0.82, 0.44], "limiting_hop_bows_by_Å": 0.6}}, "structure": {"cell": {"a": 3.751, "c": 9.17}, "sites": [["Sc", "1a", 0, 0, 0], ["Sc", "2d", "1/3", "2/3", 0.3289], ["As", "1b", 0, 0, 0.5], ["S", "2d", "1/3", "2/3", 0.838]], "relaxed_in": "r²SCAN", "starting_structure": "a calculated one from the Open Quantum Materials Database"}, "ground_state": {"method": "r²SCAN", "program": "dft", "energy_above_hull_meV_per_atom": 13, "magnetic_order": "none"}, "notes_on_the_results": {"notes": ["As the potential relaxes it in this supercell, without DFT, the interstitial can rest in several forms. Form A is at (0.33, 0.67, 0.11), with 4 Sc at 2.36 to 2.41 Å and 4 S at 2.67 to 2.75 Å. Form B, which is 0.01 eV higher, is at (0.00, 0.00, 0.24), with 4 Sc at 2.40 Å, 1 As at 2.64 Å and 3 S at 2.71 Å. Form C, which is 0.45 eV higher, is at (0.00, 0.28, 0.50), with 1 As at 2.25 Å and 4 Sc at 2.39 to 2.67 Å (1 atom of As has moved 1.2 Å). Form D, which is 0.49 eV higher, is a pair of S atoms 2.17 Å apart, in place of one on a site of S.", "The path passes a resting place that DFT didn't calculate, and that the potential, on a structure that it alone relaxed, puts within 0.14 eV of the lowest form. If DFT had it lower than that form, the barrier would be higher by the difference. The path also needs 2 other kinds of hop, with lower saddles, which this calculation left to the potential.", "The barrier isn't corrected for the strain between the defect and its periodic copies, which is often worth 0.1 eV. The potential's correction, from a cell of 324 atoms (19.5 Å), wasn't applied, since not every form and saddle could be followed into that cell.", "In the potential, and before any correction for the cell's size, the limiting hop has a resting place on the way, 0.68 eV below the saddle.", "On the potential's interstitial and saddle, r²SCAN found forces of 0.11 eV/Å (rms). Relaxing them in r²SCAN moved atoms by up to 0.25 Å. That took 1 step for the interstitial and 4 steps for the saddle.", "Of 28 candidate hops, the potential has a finished band for 21. The search dropped 6 of the 28 beforehand, for lying over about 5 eV halfway or for sliding to another resting place. With no correction for the cell's size, it has the limiting hop's top at 0.82 eV. The lowest hops that this calculation left to the potential are one from form A to form D, in which 2 atoms move together, by 1.56 and 1.24 Å, with its top at 0.51 eV; one from form B to form D, in which 2 atoms move together, by 1.35 and 0.93 Å, at 0.52 eV; one from form A to form D, in which 2 atoms move together, by 2.36 and 0.93 Å, at 0.57 eV. Those with no finished band include one from form A to form B, of 2.50 Å, whose roughly relaxed middle lies at 1.06 eV.", "The easiest path, which crosses the crystal in the ab plane, takes 0.68 eV, by a calculation that rests partly on structures which only the potential relaxed.", "In the supercell the potential has 0.58 eV for the saddle that limits its own easiest path, and on the same structures, with no atom moved, a second potential, PET-OMat, has 0.61 eV.", "The remaining notes are on the crystal's structure and ground state.", "Another structure of this formula, one from Alexandria in space group Immm, lies 7 meV per atom below the crystal."]}, "run_times": {"this_property": ["The learned potential PET-MAD, relaxations and nudged elastic bands for an interstitial's hops, then single points of the smaller cell in PET-OMat (55 atoms, at least 21 paths, minima and saddles relaxed again with 325 atoms): 2.0 h on 16 vCPUs (AMD EPYC).", "The learned potential PET-MAD, finite-difference Hessian to precondition DFT's steps, 6 runs (55 atoms): 34 to 61 s each on 4 vCPUs (AMD EPYC), summing to 4.6 min.", "r²SCAN single point, 17 runs (55 atoms, 4×4×4 k-mesh): 32 s to 1.8 min each on 16 vCPUs (AMD EPYC), summing to 19 min.", "Together these used 38 vCPU-hours."]}}